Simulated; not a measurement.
{"formula": "C18H12Cl3OP", "space_group": "P-1", "property": "refractive index and optical absorption", "method": {"name": "r²SCAN+rVV10 by independent particles, moved to HSE06's gap, without excitons, local fields, phonons or spin–orbit coupling", "program": "dft", "known_error": "In our tests on three crystals of molecules or rare-gas atoms the refractive index was 6 to 9% too high, partly because their relaxed cells are denser than the measured ones."}, "notes": ["Local fields, which are strong in a molecule or a molecular ion, would lower the index most along its bonds, and can halve the birefringence, though they hardly changed a carbonate's.", "The onsets rest on HSE06's gap, which is too narrow in such crystals, and leave out excitons, which lower a real edge and so take back much of that error, or reverse it. In our two tests, that gap lay 0.3 and 0.4 eV above the measured edge of absorption.", "Coordinates of k are in the reciprocal axes of the conventional cell.", "The remaining notes are on the crystal's structure and ground state.", "In a crystal of molecules, the gap in r²SCAN+rVV10 was typically 35 to 45% narrower than by G₀W₀ in our tests."], "structure": {"cell": {"a": 6.013, "b": 8.866, "c": 15.511, "alpha": 92.61, "beta": 96.4, "gamma": 103.12}, "sites": [["C", "2i", 0.0309, 0.2975, 0.0282], ["C", "2i", 0.0343, 0.4007, 0.7929], ["C", "2i", 0.0459, 0.246, 0.7966], ["C", "2i", 0.0659, 0.7592, 0.5246], ["C", "2i", 0.1009, 0.1651, 0.1578], ["C", "2i", 0.0887, 0.9155, 0.6571], ["C", "2i", 0.1241, 0.0537, 0.3711], ["C", "2i", 0.1482, 0.2141, 0.5035], ["C", "2i", 0.1353, 0.8961, 0.8448], ["C", "2i", 0.1818, 0.262, 0.0945], ["C", "2i", 0.185, 0.8215, 0.6048], ["C", "2i", 0.2002, 0.5066, 0.7571], ["C", "2i", 0.2034, 0.7667, 0.9741], ["C", "2i", 0.2413, 0.1198, 0.451], ["C", "2i", 0.2286, 0.1979, 0.7648], ["C", "2i", 0.2892, 0.8631, 0.9116], ["C", "2i", 0.3801, 0.4561, 0.7253], ["C", "2i", 0.398, 0.3035, 0.7296], ["H", "2i", 0.0938, 0.3741, 0.9794], ["H", "2i", 0.0883, 0.8357, 0.1771], ["H", "2i", 0.1066, 0.5605, 0.1824], ["H", "2i", 0.2004, -0.0199, 0.3315], ["H", "2i", 0.1883, 0.6261, 0.7529], ["H", "2i", 0.2224, 0.1395, 0.2087], ["H", "2i", 0.2387, 0.2648, 0.5661], ["H", "2i", 0.3645, 0.3131, 0.0973], ["H", "2i", 0.3516, 0.7998, 0.6263], ["H", "2i", 0.4069, 0.0973, 0.4735], ["H", "2i", 0.4726, 0.9095, 0.913], ["H", "2i", 0.4595, 0.734, 0.2946], ["P", "2i", 0.2617, 1.0005, 0.758], ["O", "2i", 0.493, 0.0063, 0.2419], ["Cl", "2i", 0.1901, 0.6504, 0.4564], ["Cl", "2i", 0.3944, 0.7221, 0.0565], ["Cl", "2i", 0.4162, 0.4165, 0.3237]], "relaxed_in": "r²SCAN+rVV10", "starting_structure": "a measured one from the Crystallography Open Database"}, "values": {"refractive_index_at_long_wavelengths": 1.82, "electronic_permittivity": 3.33, "refractive_index_at_589_nm": 1.87, "refractive_index_at_589_nm_by_polarisation": {"at 45° from b": 1.81, "at 37° from c": 1.88, "at 8° from a": 1.93}, "birefringence_at_long_wavelengths": 0.115, "birefringence_at_589_nm": 0.126, "abbe_number": 22, "onset_of_direct_absorption_at_1_per_μm_eV": 4.51, "onset_above_band_gap_eV": 0.03, "onset_of_direct_absorption_at_10_per_μm_eV": 4.83, "direct_absorption_at_589_nm_per_μm": 0, "efficiency_of_an_ideal_solar_cell_0.5_μm_thick_by_direct_absorption_percent": 0.0}, "ground_state": {"method": "r²SCAN+rVV10", "program": "dft", "energy_above_hull_meV_per_atom": 201, "magnetic_order": "none"}, "notes_on_the_results": {"notes": ["Every transition is moved up by 0.75 eV, which makes the least direct gap 4.50 eV, as in HSE06. That is also its band gap, to within 0.02 eV.", "The transition across r²SCAN+rVV10's least direct gap, at a point near k = (0.41, −0.04, 0.21), is weak: its Kane energy 2|p|²/m is 0.07 eV, as a mean over polarisations. The first transition at that point whose mean Kane energy is 1 eV or more lies 0.55 eV higher.", "Some polarisation reaches 1 per μm at 4.50 eV, and at 4.75 eV all of them do, a spread of 0.26 eV. The first polarisation lies at 34° from b and the last at 48° from c, 84° apart.", "Up to 11 eV, the mean ε₂, smoothed by 0.1 eV, has peaks of 7.3 at 5.7 eV and 1.2 at 7.3 eV.", "The remaining notes are on the crystal's structure and ground state.", "Its volume ends 8% smaller than in the measured structure from which it began. The calculation leaves out thermal and zero-point expansion."]}, "run_times": {"this_property": ["HSE06 single point with band energies (70 atoms, 6 k-points, bands at 8 k-points): 57 s on 32 vCPUs (Intel Xeon).", "r²SCAN+rVV10 single point with independent-particle optics (70 atoms, 24 k-points, 12-point k-mesh for the optics, 299 bands, k·p interpolation between the k-points): 91 s on 16 vCPUs (Intel Xeon).", "r²SCAN+rVV10 single point with independent-particle optics (70 atoms, 24 k-points, 1 k-point for the optics, 111 empty bands): 74 s on 16 vCPUs (Intel Xeon).", "Together these used 74 vCPU-minutes."]}}